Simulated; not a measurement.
{"formula": "LaHgO2Br", "space_group": "P2_1/m", "property": "relaxed structure and formation energy", "method": {"name": "r²SCAN", "program": "dft", "known_error": "On oxides and halides in our tests, it missed measured formation enthalpies by 0.07 eV per atom and volumes by 1% on average. Its competing phases and elements may have used any of our builds. Put on one zero, their energies agreed within 0.13 meV per atom in nine of ten, but about one magnetic run in fifty ended in another state."}, "notes": ["A learned potential took the relaxation's first steps, and DFT finished it. No distortion of lower symmetry was looked for, except any that an order of spins or orbitals brings, so the crystal may be unstable against one.", "The values with spin–orbit coupling rest on a further run, with no atom moved. All the others leave it out.", "The hull is built from a list of measured and predicted phases of these elements, in the same method. Most of those were relaxed by a learned potential and then loosely by DFT, which in a few left the potential's cell as it was.", "A label such as O1 counts that element's sites, in the structure's order.", "Our list of phases has no other structure of this formula, so none was compared.", "The gap in r²SCAN is typically 20 to 30% too narrow, by our tests."], "structure": {"cell": {"a": 6.765, "b": 3.847, "c": 7.946, "beta": 98.17}, "sites": [["La", "2e", 0.1278, 0.25, 0.2071], ["Hg", "2e", 0.3766, 0.25, 0.8456], ["O", "2e", 0.0872, 0.25, 0.8875], ["O", "2e", 0.6718, 0.25, 0.8431], ["Br", "2e", 0.7641, 0.25, 0.455]], "relaxed_in": "r²SCAN", "before_relaxation": {"source": "a calculated one from the Alexandria database", "space_group": "P2_1/m", "cell": {"a": 6.861, "b": 3.866, "c": 8.023, "beta": 97.43}, "sites": [["La", "2e", 0.1266, 0.25, 0.2029], ["Hg", "2e", 0.3751, 0.25, 0.8364], ["O", "2e", 0.0856, 0.25, 0.8887], ["O", "2e", 0.6736, 0.25, 0.8388], ["Br", "2e", 0.769, 0.25, 0.4533]]}}, "values": {"formation_energy_eV_per_atom": -2.127, "energy_above_hull_meV_per_atom": 20, "cohesive_energy_eV_per_atom": 4.41, "band_gap_eV": 2.95, "gap_is_direct": false, "least_direct_gap_eV": 3.05, "density_g_per_cm3": 7.32, "volume_Å3_per_atom": 20.47, "magnetic_order": "none", "formation_energy_with_spin_orbit_eV_per_atom": -2.131, "band_gap_with_spin_orbit_eV": 2.95, "least_direct_gap_with_spin_orbit_eV": 2.96, "dimensions_of_bonding": 3, "is_polar": false, "nearest_neighbours_Å": {"Hg–O": 2.0, "La–O": 2.42, "Hg–Br": 3.11}, "neighbours": {"La": "5 O (2 at 2.42, 2 at 2.46 and 1 at 2.52 Å) and 3 Br (2 at 3.30 and 1 at 3.36 Å)", "Hg": "2 O at 2.00 and 2.03 Å (171° apart) and 2 Br at 3.11 Å [HgO₂Br₂, with angles of 76, 86, 101 and 171°; 2 more O at 3.19 Å]", "O1": "1 Hg at 2.03 Å and 3 La (2 at 2.46 and 1 at 2.52 Å)", "O2": "1 Hg at 2.00 Å and 2 La at 2.42 Å", "Br": "2 Hg at 3.11 Å and 3 La (2 at 3.30 and 1 at 3.36 Å)"}, "shortest_distances_of_other_pairs_Å": {"Hg–Hg": 3.37, "La–Hg": 3.53, "La–La": 3.85}, "lowest_mixture_of_other_formulas": [{"formula": "La2HgO4", "space_group": "C2/m", "share_of_atoms": 0.7, "formation_energy_eV_per_atom": -2.822, "structure_is_from": "the Materials Project"}, {"formula": "HgBr2", "space_group": "Cmc2_1", "share_of_atoms": 0.3, "formation_energy_eV_per_atom": -0.57, "structure_is_from": "the Materials Project"}], "energy_above_that_mixture_meV_per_atom": 20}, "notes_on_the_results": {"notes": ["Through its 5 O and 3 Br, La shares faces with 2 La, edges with 4 La and 3 Hg, and corners with 5 Hg. Through its 2 O and 2 Br, Hg shares edges with 3 La, and corners with 5 La and 2 Hg (Hg–Br–Hg 76°).", "The formation energy is relative to double hcp La, solid Hg, O₂ molecules and solid Br₂.", "No moments survive from a start with parallel spins.", "The band gap is indirect, from a point near k = (0.5, 0.16, −0.51) to Γ. The least direct gap lies at Γ. Here k is in the reciprocal axes of the conventional cell."]}, "run_times": {"relaxation_and_ground_state": ["The learned potential PET-MAD, first guess at the structure, which DFT may not use (10 atoms): 9 s on 4 vCPUs (AMD EPYC).", "r²SCAN single point, 3 runs (10 atoms): from 10 s (32 k-points) to 23 s (200 k-points) on 4 vCPUs (Intel Xeon), summing to 52 s.", "r²SCAN relaxation (10 atoms, 48 k-points, 6 steps): 18 s on 4 vCPUs (Intel Xeon).", "r²SCAN single point with band energies (10 atoms, 48 k-points, bands at 114 k-points): 10 s on 16 vCPUs (Intel Xeon).", "r²SCAN single point with band energies (10 atoms, 48 k-points, bands at 37 k-points): 21 s on 4 vCPUs (Intel Xeon).", "r²SCAN+SOC single point with band energies (10 atoms, 32 k-points, bands at 14 k-points): 12 s on 16 vCPUs (Intel Xeon).", "Together these used 13 vCPU-minutes."]}}